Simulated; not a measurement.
{"material": "amorphous SiO₂/largely crystalline HfO₂ with an oxide layer of 50% Ca and 50% Ta", "family": "dipole layers between amorphous silica and largely crystalline hafnia", "design": {"dopant": "Ta", "codopant": "Ca", "share": 50}, "added_cations_1e14_per_cm2": {"Ca": 3.63, "Ta": 3.63}, "method": "Learned potentials made this structure. NEP89 quenched the two films, and PET-MAD relaxed them, and then, with every mass set to 25 u, melted the middle of the stack at 5000 K, held it at 3200 K for 4.5 ps, cooled it to 1400 K in 9 ps and then to 100 K, and relaxed it. r²SCAN at 500 eV (PAW, Γ point, dipole correction) then relaxed it for up to 12 steps, towards 0.12 eV/Å. Atoms tagged 0 stayed where the potentials put them, and those tagged 2 moved as one body. The undoped stacks' and crystalline oxides' values were calculated beforehand in the DFT code, with the same PAW files. A threshold shift is the vacuum step of a blank, which is the same stack with a layer of HfO₂, less this stack's.", "check_against_measurements": "This method missed its check: for six elements, differences between mean shifts were 0.32 V off, where 0.25 was allowed and predicting no change gives 0.44. That supports a large change's direction, and not its size. The other quantities are unchecked. No measured shift was compared for Ca.", "limits": "There is no silicon channel, gate metal or fixed charge, and the layer was put at the interface by hand. The potentials have no explicit long-range electrostatics. PET-MAD's energies favour large dipoles more than r²SCAN's do, so it probably exaggerates differences between layers. The slab's free faces can set its gap. The melt's height is fixed by an assumed volume for each oxide, which the added thickness mostly repeats.", "note": "This is one small glass. Its step scatters from glass to glass by 0.6 to 1.2 V, depending on the layer, so only the mean of many is a prediction. A state's shares are as the DFT code divides it among the atoms, and another division would give other shares.", "zero_of_the_shifts": "The blank only adds HfO₂ to HfO₂, which should shift nothing, yet its vacuum step lies 0.26 ± 0.05 V from that of the stack with no layer, for an unknown cause. So the zero of these shifts is unsure by about that much, and those from the blank were mostly more negative than the measured ones.", "threshold_shift_of_all_cells_V": {"mean": -0.554, "standard_error": 0.076, "cells": 128, "mean_from_the_stack_with_no_layer": -0.289}, "r2SCAN": {"vacuum_step_hafnia_less_silica_eV": -0.938, "slab_gap_eV": 4.251, "highest_filled_state_shares": {"O": 0.96, "Si": 0.0, "Hf": 0.04, "Ta": 0.0, "Ca": 0.0}, "lowest_empty_state_shares": {"O": 0.34, "Si": 0.01, "Hf": 0.09, "Ta": 0.55, "Ca": 0.01}, "threshold_shift_V": -0.892, "largest_force_left_eV_per_angstrom": 0.094, "dopants": {"Ca": {"effective_coordination_number": 4.92, "oxygen_bond_angstrom": 2.356, "share_of_its_oxygens_on_Si": 0.33, "share_of_its_oxygens_on_Hf": 0.53}, "Ta": {"effective_coordination_number": 4.5, "oxygen_bond_angstrom": 1.902, "share_of_its_oxygens_on_Si": 0.26, "share_of_its_oxygens_on_Hf": 0.58}}, "Si_O_Si_bridges": 43, "oxygens_on_one_Si": 11, "O_O_bonds": 0}, "structure_from_the_learned_potentials": {"cell_angstrom": [10.5, 10.5, 29.0], "elements": "O O Si O O Si O O O O Si Si O Si O O Si Si Si O Si O O O Si Si O O O O Si Si O O O O Si O O O O O Si O Si Si O Si O O O O Si O O O O O O O O Si O Si Si Si O O Si O O O O O Hf O O O O O O Hf Hf Hf Hf O Hf Hf O O O O O O O Hf O Hf O O O O O O Hf O Hf Hf O O Hf O Hf O O O O O Hf Hf Hf O O Hf O O O Hf O O O Hf Hf O O Hf O O O O Hf Hf O O O Ta O Ca Ca O O O O O O Ta Ta O Ca O Ta O O Ca O O", "tags": "1001110011011110011100101001010001101000000101000011000101100111111101012112212121111221111122222121122112221122212211111111222211122122121122221111111111111111111111", "positions_angstrom": [[6.986, 7.396, 13.601], [4.109, 6.675, 7.299], [1.584, 4.051, 7.823], [0.07, 8.532, 9.956], [6.75, 4.257, 10.972], [2.075, 3.004, 10.56], [2.352, 7.379, 5.546], [8.678, 5.124, 7.44], [3.044, 1.932, 9.875], [8.815, 3.534, 9.534], [1.629, 8.667, 6.267], [8.315, 3.78, 11.035], [4.058, 8.436, 11.87], [1.6, 8.607, 9.468], [9.911, 0.177, 11.169], [1.655, 8.47, 7.893], [7.398, 9.168, 8.356], [4.932, 9.863, 11.756], [9.337, 9.265, 10.682], [2.181, 0.44, 15.314], [3.836, 0.393, 6.124], [2.869, 3.189, 7.355], [2.399, 7.378, 10.161], [0.127, 3.354, 7.658], [7.268, 7.938, 12.132], [7.943, 5.652, 6.076], [7.91, 9.407, 5.256], [8.836, 8.358, 11.912], [6.96, 10.434, 7.435], [4.783, 10.428, 10.197], [5.672, 6.67, 7.719], [6.789, 10.482, 5.815], [5.194, 10.15, 5.574], [2.29, 10.043, 9.707], [4.624, 0.483, 12.83], [5.534, 3.272, 6.481], [3.451, 7.048, 11.334], [0.074, 8.82, 5.779], [6.182, 8.06, 8.415], [6.534, 6.389, 6.388], [7.602, 4.289, 5.203], [2.514, 9.981, 5.872], [3.943, 3.288, 6.125], [0.117, 2.26, 16.266], [9.007, 8.393, 5.981], [3.107, 0.576, 16.786], [3.984, 0.674, 7.73], [2.973, 6.073, 6.293], [8.116, 2.613, 7.106], [3.692, 1.853, 5.37], [0.715, 2.414, 11.252], [1.726, 4.146, 9.46], [9.042, 3.619, 7.954], [3.614, 4.779, 5.471], [7.008, 1.477, 5.17], [4.577, 5.958, 10.856], [8.846, 6.849, 5.428], [2.908, 3.646, 11.785], [8.63, 2.408, 11.862], [8.65, 8.45, 7.58], [5.913, 5.393, 8.687], [3.552, 0.504, 9.319], [1.592, 6.197, 16.351], [10.028, 1.552, 11.94], [2.73, 4.644, 13.031], [6.074, 5.624, 10.336], [6.974, 6.842, 10.91], [3.862, 4.304, 14.126], [7.038, 2.917, 5.94], [8.056, 9.6, 9.74], [1.665, 5.462, 7.044], [3.784, 9.557, 16.75], [0.463, 5.975, 23.823], [10.11, 9.781, 16.131], [2.631, 4.177, 19.699], [8.103, 7.716, 21.815], [5.383, 0.721, 22.01], [1.409, 2.418, 19.841], [8.148, 2.464, 23.769], [4.019, 9.523, 20.155], [0.458, 2.475, 23.829], [5.303, 9.466, 18.505], [2.526, 7.843, 19.78], [0.271, 6.176, 17.948], [5.218, 5.982, 18.49], [0.456, 9.478, 23.83], [6.855, 4.215, 23.396], [7.932, 7.674, 19.627], [9.272, 9.415, 20.121], [4.089, 0.848, 18.307], [6.716, 5.994, 19.933], [6.858, 5.692, 15.634], [8.103, 4.213, 21.811], [8.148, 9.461, 23.775], [5.382, 4.22, 22.006], [1.605, 7.726, 23.401], [0.133, 0.723, 22.013], [2.689, 0.831, 19.786], [2.853, 7.732, 21.814], [3.888, 2.506, 20.253], [8.825, 3.58, 17.961], [8.103, 0.712, 21.817], [5.382, 7.724, 22.008], [9.233, 2.528, 20.18], [5.519, 2.444, 17.839], [0.131, 7.725, 22.014], [4.267, 2.471, 22.296], [6.854, 7.716, 23.399], [6.53, 0.546, 17.96], [6.544, 2.775, 16.075], [1.603, 0.725, 23.404], [8.152, 5.96, 23.77], [9.518, 2.47, 22.298], [6.684, 2.466, 19.61], [5.706, 2.469, 23.823], [2.899, 9.477, 23.774], [6.542, 4.448, 17.975], [1.688, 0.655, 17.791], [7.868, 4.228, 19.695], [0.0, 9.53, 18.402], [10.467, 2.49, 18.386], [1.431, 9.59, 19.914], [4.011, 4.077, 18.189], [7.837, 0.729, 19.653], [2.854, 4.224, 21.81], [2.904, 5.976, 23.765], [2.901, 2.479, 23.772], [9.52, 5.97, 22.297], [9.351, 7.861, 18.088], [6.477, 7.742, 18.036], [4.006, 5.878, 20.15], [9.516, 9.472, 22.301], [6.852, 0.716, 23.401], [6.764, 9.451, 19.936], [5.71, 5.969, 23.82], [4.271, 5.972, 22.292], [9.256, 5.883, 19.922], [0.132, 4.22, 22.012], [1.136, 4.197, 18.067], [1.521, 6.101, 19.657], [1.608, 4.223, 23.399], [4.266, 9.473, 22.299], [5.705, 9.469, 23.827], [2.854, 0.73, 21.817], [6.449, 9.307, 11.868], [9.93, 4.978, 13.586], [3.956, 7.712, 18.375], [5.091, 6.394, 14.351], [8.339, 7.496, 15.632], [8.816, 3.914, 14.619], [2.759, 6.198, 12.546], [1.436, 8.072, 17.887], [3.338, 7.815, 14.73], [9.83, 6.645, 14.125], [9.242, 5.653, 16.708], [0.364, 0.741, 15.287], [2.994, 7.556, 16.45], [9.209, 4.909, 11.824], [4.93, 2.1, 14.228], [4.288, 6.14, 16.524], [7.82, 4.308, 16.306], [1.252, 4.39, 13.726], [10.33, 1.189, 13.505], [2.711, 4.196, 16.24], [3.882, 1.976, 16.259], [9.389, 0.733, 18.312]]}, "structure_after_r2SCAN": {"cell_angstrom": [10.5, 10.5, 29.0], "elements": "O O Si O O Si O O O O Si Si O Si O O Si Si Si O Si O O O Si Si O O O O Si Si O O O O Si O O O O O Si O Si Si O Si O O O O Si O O O O O O O O Si O Si Si Si O O Si O O O O O Hf O O O O O O Hf Hf Hf Hf O Hf Hf O O O O O O O Hf O Hf O O O O O O Hf O Hf Hf O O Hf O Hf O O O O O Hf Hf Hf O O Hf O O O Hf O O O Hf Hf O O Hf O O O O Hf Hf O O O Ta O Ca Ca O O O O O O Ta Ta O Ca O Ta O O Ca O O", "tags": "1001110011011110011100101001010001101000000101000011000101100111111101012112212121111221111122222121122112221122212211111111222211122122121122221111111111111111111111", "positions_angstrom": [[6.907, 7.466, 13.542], [4.109, 6.675, 7.299], [1.584, 4.051, 7.823], [0.069, 8.594, 9.965], [6.738, 4.32, 10.988], [2.068, 3.051, 10.554], [2.352, 7.379, 5.546], [8.678, 5.124, 7.44], [3.058, 1.991, 9.874], [8.794, 3.559, 9.527], [1.629, 8.667, 6.267], [8.305, 3.857, 11.021], [4.086, 8.483, 11.899], [1.59, 8.672, 9.46], [9.864, 0.262, 11.126], [1.655, 8.47, 7.893], [7.398, 9.168, 8.356], [4.932, 9.924, 11.75], [9.33, 9.326, 10.678], [2.062, 0.579, 15.248], [3.836, 0.393, 6.124], [2.869, 3.189, 7.355], [2.421, 7.47, 10.156], [0.127, 3.354, 7.658], [7.25, 8.006, 12.087], [7.943, 5.652, 6.076], [7.91, 9.407, 5.256], [8.823, 8.427, 11.91], [6.96, 10.434, 7.435], [4.755, 10.456, 10.188], [5.672, 6.67, 7.719], [6.789, 10.482, 5.815], [5.194, 10.15, 5.574], [2.247, 10.125, 9.672], [4.62, 0.543, 12.819], [5.534, 3.272, 6.481], [3.46, 7.121, 11.326], [0.074, 8.82, 5.779], [6.182, 8.06, 8.415], [6.534, 6.389, 6.388], [7.602, 4.289, 5.203], [2.514, 9.981, 5.872], [3.943, 3.288, 6.125], [-0.03, 2.4, 16.21], [9.007, 8.393, 5.981], [2.955, 0.711, 16.728], [3.984, 0.674, 7.73], [2.973, 6.073, 6.293], [8.116, 2.613, 7.106], [3.692, 1.853, 5.37], [0.698, 2.464, 11.214], [1.729, 4.192, 9.45], [9.042, 3.619, 7.954], [3.614, 4.779, 5.471], [7.008, 1.477, 5.17], [4.583, 6.031, 10.849], [8.846, 6.849, 5.428], [2.874, 3.711, 11.786], [8.603, 2.491, 11.853], [8.65, 8.45, 7.58], [5.913, 5.393, 8.687], [3.538, 0.552, 9.315], [1.434, 6.311, 16.302], [9.996, 1.63, 11.908], [2.659, 4.726, 13.015], [6.076, 5.677, 10.33], [6.986, 6.908, 10.862], [3.787, 4.412, 14.118], [7.038, 2.917, 5.94], [8.052, 9.623, 9.726], [1.665, 5.462, 7.044], [3.614, 9.682, 16.706], [0.247, 6.107, 23.762], [9.963, 9.901, 16.087], [2.435, 4.31, 19.64], [7.887, 7.848, 21.753], [5.167, 0.853, 21.948], [1.208, 2.541, 19.77], [7.932, 2.597, 23.708], [3.81, 9.652, 20.09], [0.242, 2.607, 23.767], [5.12, 9.598, 18.462], [2.327, 7.993, 19.721], [0.098, 6.306, 17.902], [5.028, 6.108, 18.438], [0.24, 9.61, 23.768], [6.64, 4.348, 23.335], [7.728, 7.812, 19.566], [9.06, 9.552, 20.049], [3.915, 0.983, 18.253], [6.513, 6.131, 19.876], [6.7, 5.855, 15.606], [7.888, 4.346, 21.75], [7.932, 9.593, 23.713], [5.167, 4.353, 21.945], [1.389, 7.858, 23.339], [-0.083, 0.855, 21.951], [2.494, 0.971, 19.723], [2.637, 7.864, 21.752], [3.685, 2.64, 20.188], [8.632, 3.716, 17.898], [7.887, 0.845, 21.755], [5.167, 7.856, 21.947], [9.03, 2.662, 20.114], [5.357, 2.576, 17.774], [-0.085, 7.858, 21.952], [4.052, 2.604, 22.234], [6.638, 7.848, 23.338], [6.357, 0.674, 17.894], [6.396, 2.904, 16.011], [1.387, 0.858, 23.342], [7.937, 6.092, 23.708], [9.303, 2.602, 22.236], [6.49, 2.597, 19.546], [5.491, 2.601, 23.762], [2.683, 9.609, 23.712], [6.358, 4.58, 17.911], [1.526, 0.783, 17.707], [7.672, 4.364, 19.638], [-0.2, 9.656, 18.332], [10.274, 2.636, 18.32], [1.223, 9.733, 19.844], [3.823, 4.216, 18.126], [7.651, 0.864, 19.591], [2.638, 4.356, 21.749], [2.688, 6.108, 23.703], [2.685, 2.611, 23.711], [9.305, 6.102, 22.236], [9.162, 7.984, 18.031], [6.287, 7.884, 17.99], [3.806, 6.001, 20.09], [9.301, 9.605, 22.239], [6.636, 0.848, 23.339], [6.556, 9.593, 19.892], [5.494, 6.102, 23.759], [4.055, 6.105, 22.23], [9.057, 6.008, 19.849], [-0.083, 4.353, 21.951], [0.955, 4.337, 18.02], [1.324, 6.248, 19.609], [1.392, 4.355, 23.337], [4.05, 9.605, 22.238], [5.49, 9.601, 23.766], [2.638, 0.862, 21.756], [6.457, 9.392, 11.826], [9.842, 5.086, 13.561], [3.771, 7.833, 18.322], [4.957, 6.561, 14.304], [8.236, 7.629, 15.562], [8.657, 4.054, 14.554], [2.741, 6.275, 12.523], [1.25, 8.203, 17.821], [3.168, 7.966, 14.682], [9.738, 6.759, 14.067], [9.098, 5.772, 16.634], [0.242, 0.861, 15.261], [2.822, 7.679, 16.397], [9.2, 5.003, 11.769], [4.85, 2.211, 14.192], [4.134, 6.284, 16.454], [7.655, 4.454, 16.242], [1.178, 4.491, 13.697], [10.264, 1.285, 13.472], [2.561, 4.316, 16.18], [3.753, 2.1, 16.198], [9.213, 0.869, 18.253]]}, "run_times": ["melt and quench of 2 cells with the learned potential PET-MAD, 64 runs (166 atoms): 2,098 to 5,606 s each on 4 vCPUs (AMD EPYC, Intel Xeon).", "r²SCAN relaxation, 128 runs (166 atoms): 123 to 838 s each on 16 vCPUs (AMD EPYC, Intel Xeon).", "HSE06 single point, 4 runs (166 atoms): 647 to 908 s each on 16 vCPUs (AMD EPYC, Intel Xeon)."]}